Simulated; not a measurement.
{"what": "The passage of one Nb atom through monolayer 1T-SnS₂ with one S vacancy in the upper face.", "series": ["Metals through monolayer 1T-SnS₂ with one S vacancy in the upper face (the metal changes)", "Nb through openings in monolayer 1T-SnS₂ (the opening changes)", "Nb through sheets with one chalcogen vacancy in the upper face (the sheet changes)"], "method": "Plane-wave PAW DFT in our DFT code, with a smooth cutoff about 330 eV, Gaussian smearing of 0.01 eV, a dipole correction and a search for lower electronic states at each minimum and top. Structures, and every value that names no other method, are from r²SCAN+rVV10 on Γ alone, at its own lattice constant. The values of HSE06+rVV10, rev-vdW-DF2, RPBE are single points at those structures, and not their own minima or saddles. HSE06's rVV10 has our DFT code's own fitted damping. RPBE has no dispersion. Each value under energies includes the change that r²SCAN+rVV10 gave on a Γ-centred 3×3 k-mesh. The periodic cell is neutral, with one guest, and the sheet free-standing, with no substrate, metal film or field. Energies are static, with no zero-point or thermal terms, and with collinear spin and no spin–orbit coupling.", "search": "The learned potential PET-MAD-S 1.6 proposed the structures: it dropped the atom on up to ten spots of each face (or of one, where they're alike) and put it at 16 random places in the sheet, all within 2.7 Å of the defect's middle, and relaxed 15 ways through, of which 3 had their minima relaxed in DFT. The minima and tops given here were then relaxed in r²SCAN+rVV10, with every atom free and the cell fixed, the tops by a climbing elastic band. The atom was also dropped into the widest channel in r²SCAN+rVV10 itself. The path is the lowest over all those hops, which may be joined through copies by symmetry. Hops that looked far lower than the highest weren't climbed. No path was tried on which the atom stays behind in place of one of the sheet's, so a lower route may exist.", "lab_check": "The barriers are unchecked, as we found no measured one for a metal's passage through a known opening. Against related measurements, mostly on supported sheets or bulk crystals, r²SCAN+rVV10 missed two of our marks. Taking a top under the free atom's energy plus 0.3 eV as passable, it gave 4 of 5 reported outcomes (3 of them inferred with DFT's help), but not the only one that was blocked, Au at bilayer silica. For K on graphene it gave a binding 46% (0.46 eV) stronger, and a height just over 7% lower, than those on graphite, against marks of 25% and 7%. It met our marks on 6 bond lengths in graphene's holes (1.2% off on average; 4 are EXAFS fits of N-doped carbon powders) and on adatoms' sites and magnetism (5 of 6 right, but not Co's site).", "known_errors": "The search can miss a lower path or minimum. A second one, with other random starts and twice the effort, moved 5 of 58 random cases' barriers by over 0.1 eV: one down by 0.4 eV (53%), and four up by 8 to 14%. Another learned potential led DFT to a barrier over 0.1 eV lower in 2 of 27 (by 4 to 5%), and to such a deeper minimum in 1 of 28 (by 7% of its binding). Cells about twice as large moved 10 barriers by 0.05 eV on average (1.5% of their mean, but 45% of the smallest), and their binding energies by up to 7%, though the cases that depend most on the k-mesh weren't among them. In 4 cases VASP, on the same structures, differed by up to 0.02 eV in the barrier (at most 8%) and up to 0.13 eV in the binding energy (29% of that one).", "definitions": "A minimum counts if the guest has pulled none of the sheet's atoms from its place and lies within 3.5 Å of the defect's axis, or else only where no other was found. A landing is the lowest such one that an atom dropped from that side relaxed into, which can lie within the sheet, or at which the proposed paths stopped at over 2.0 Å from the middle on that side, if the way from there has the same top. A barrier is the path's top over that landing, so it leaves out the energy to get away again afterwards. The binding energy is the free atom's and the empty sheet's, less that of the deepest minimum that counts, which needn't lie on the path. A height is over the sheet's middle plane, as that lies about the atom. The solid metal is bcc Nb. An atom is out of its place if it has lost over half of its bonds or, except at a landing, if the guest has taken its site. Such exchanges weren't searched for, and can lie much deeper.", "doubts": ["Some of these results are doubtful; see the notes after them."], "empty_sheet": {"cell": "Sn16S31", "unstrained_lattice_constant_A": 3.655, "faces_are_alike": false, "widest_straight_channel_radius_to_the_nuclei_A": 1.97, "cell_moment_muB": {"r²SCAN+rVV10": 0.0, "HSE06+rVV10": 0.0, "rev-vdW-DF2": 0.0, "RPBE": 0.0}, "highest_filled_and_lowest_empty_level_from_the_upper_vacuum_eV": {"r²SCAN+rVV10": [-6.21, -5.1], "HSE06+rVV10": [-6.47, -4.92]}, "about": "This is the lowest form that was found from starts near the plain cut. One whose atoms have hopped to other sites could be lower.", "largest_move_as_the_opening_relaxed_A": 0.54}, "free_atom_moment_muB": {"r²SCAN+rVV10": 5.0, "HSE06+rVV10": 5.0, "rev-vdW-DF2": 5.0, "RPBE": 5.0}, "outcome": "A trap lies on the path, out of which the atom has to climb about 2.9 eV in r²SCAN+rVV10, more than the barrier from above. On the way from below the atom meets a trap, out of which it has to climb about 2.9 eV in r²SCAN+rVV10, more than the barrier from that side.", "energies": {"barrier_from_above_eV": {"r²SCAN+rVV10": 0.29, "HSE06+rVV10": 0.24, "rev-vdW-DF2": 0.3, "RPBE": 0.33}, "barrier_from_below_eV": {"r²SCAN+rVV10": 1.12, "HSE06+rVV10": 0.96, "rev-vdW-DF2": 1.3, "RPBE": 1.22}, "binding_energy_eV": {"r²SCAN+rVV10": 8.15, "HSE06+rVV10": 8.14, "rev-vdW-DF2": 8.8, "RPBE": 7.74}, "top_over_the_free_atom_eV": {"r²SCAN+rVV10": -5.29, "HSE06+rVV10": -5.28, "rev-vdW-DF2": -5.9, "RPBE": -4.97}, "top_over_the_deepest_minimum_eV": {"r²SCAN+rVV10": 2.86, "HSE06+rVV10": 2.85, "rev-vdW-DF2": 2.9, "RPBE": 2.77}, "deepest_minimum_over_the_solid_metal_eV": {"r²SCAN+rVV10": -1.39}, "top_over_the_solid_metal_eV": {"r²SCAN+rVV10": 1.48}, "deepest_minimum_over_an_adatom_on_the_perfect_sheet_eV": {"r²SCAN+rVV10": -2.72, "HSE06+rVV10": -2.77, "rev-vdW-DF2": -2.67, "RPBE": -2.58}, "top_over_an_adatom_on_the_perfect_sheet_eV": {"r²SCAN+rVV10": 0.14, "HSE06+rVV10": 0.08, "rev-vdW-DF2": 0.23, "RPBE": 0.19}}, "landing_from_above": {"nearest_neighbours_A": {"S": [2.35, 2.36], "Sn": [2.71, 3.16, 3.17]}, "guest_hirshfeld_moment_muB": 0.87, "guest_bader_charge_e": 1.2, "sheet_bonds_opened": ["S–Sn from 2.54 to 3.18 Å", "S–Sn from 2.57 to 3.18 Å"], "largest_move_of_a_sheet_atom_A": 0.79, "cell_moment_muB": {"r²SCAN+rVV10": 1.0, "HSE06+rVV10": 1.0, "rev-vdW-DF2": 1.0, "RPBE": 1.0}, "highest_filled_and_lowest_empty_level_from_the_upper_vacuum_eV": {"r²SCAN+rVV10": [-5.75, -5.09], "HSE06+rVV10": [-6.03, -4.88]}}, "landing_from_below": {"height_A": -2.2, "nearest_neighbours_A": {"S": [2.29, 2.29, 2.35], "Sn": [2.75]}, "guest_hirshfeld_moment_muB": 0.64, "guest_bader_charge_e": 1.5, "sheet_bonds_opened": ["S–Sn from 2.64 to 3.67 Å"], "largest_move_of_a_sheet_atom_A": 0.74, "cell_moment_muB": {"r²SCAN+rVV10": 1.0, "HSE06+rVV10": 1.0, "rev-vdW-DF2": 1.0, "RPBE": 1.0}, "highest_filled_and_lowest_empty_level_from_the_upper_vacuum_eV": {"r²SCAN+rVV10": [-5.55, -5.13], "HSE06+rVV10": [-5.86, -5.0]}}, "deepest_minimum": {"height_A": -1.34, "nearest_neighbours_A": {"S": [2.34, 2.34, 2.34], "Sn": [2.79, 2.79, 2.79]}, "guest_hirshfeld_moment_muB": 0.19, "guest_bader_charge_e": 1.51, "sheet_bonds_opened": ["S–Sn from 2.44 to 3.14 Å", "S–Sn from 2.55 to 3.14 Å", "S–Sn from 2.55 to 3.14 Å", "S–Sn from 2.44 to 3.13 Å"], "largest_move_of_a_sheet_atom_A": 0.62, "cell_moment_muB": {"r²SCAN+rVV10": 1.0, "HSE06+rVV10": 1.0, "rev-vdW-DF2": 1.0, "RPBE": 1.0}, "about_the_moments": "On the finer k-mesh r²SCAN+rVV10 gives the cell 0.56 μB, so these moments, and the splitting of any levels, come partly from the coarser one.", "highest_filled_and_lowest_empty_level_from_the_upper_vacuum_eV": {"r²SCAN+rVV10": [-5.28, -5.12], "HSE06+rVV10": [-5.31, -4.96]}}, "top_of_the_path": {"nearest_neighbours_A": {"S": [2.37, 2.43], "Sn": [2.65, 2.91]}, "guest_hirshfeld_moment_muB": 0.92, "guest_bader_charge_e": 1.22, "sheet_bonds_opened": ["S–Sn from 2.63 to 3.20 Å", "S–Sn from 2.54 to 3.10 Å", "S–Sn from 2.57 to 3.56 Å"], "largest_move_of_a_sheet_atom_A": 0.97, "cell_moment_muB": {"r²SCAN+rVV10": 1.0, "HSE06+rVV10": 1.0, "rev-vdW-DF2": 1.0, "RPBE": 1.0}, "highest_filled_and_lowest_empty_level_from_the_upper_vacuum_eV": {"r²SCAN+rVV10": [-5.9, -5.1], "HSE06+rVV10": [-6.18, -4.94]}, "energy_of_bending_the_sheet_alone_eV": 2.71}, "path": {"about": "From above to below, in r²SCAN+rVV10, without the finer mesh. Energies count from the landing from above, and the images' include the smearing's entropy.", "steps": [{"minimum_eV": 0.0, "nearest_neighbours_A": {"S": [2.35, 2.36], "Sn": [2.71, 3.16, 3.17]}}, {"hop": "climbed", "top_eV": 0.22, "images_height_A": [2.06, 1.6, 1.23, 0.65, 0.25, 0.13], "images_eV": [0.0, 0.22, -0.04, 0.12, -1.6, -2.16], "images_cell_moment_muB": [1.0, 1.0, 1.0, 1.0, 1.0, 1.0], "its_dips_relaxed": [{"minimum_eV": -0.05, "height_A": 1.22, "nearest_neighbours_A": {"S": [2.45, 2.58, 2.7], "Sn": [2.65, 2.84, 3.22]}}]}, {"minimum_eV": -2.16, "height_A": 0.13, "nearest_neighbours_A": {"S": [2.43, 2.43, 2.51, 2.51], "Sn": [2.97, 2.97]}}, {"hop": "climbed", "top_eV": 0.15, "images_height_A": [0.13, -0.5, -1.31, -1.31, -1.36, -1.04, -0.99, -1.4, -1.34], "images_eV": [-2.16, -1.4, -1.58, -0.7, -1.95, -0.09, 0.15, -2.03, -2.71], "images_cell_moment_muB": [1.0, 1.0, 1.0, 1.0, 1.0, 1.0, 1.0, 1.0, 1.0], "its_dips_relaxed": [{"minimum_eV": -1.59, "height_A": -1.32, "nearest_neighbours_A": {"S": [2.27, 2.3, 2.35], "Sn": [2.83, 2.88]}}, {"minimum_eV": -2.71, "height_A": -1.34, "nearest_neighbours_A": {"S": [2.34, 2.34, 2.34], "Sn": [2.79, 2.79, 2.79]}}]}, {"minimum_eV": -2.71, "height_A": -1.34, "nearest_neighbours_A": {"S": [2.34, 2.34, 2.34], "Sn": [2.79, 2.79, 2.79]}}, {"hop": "climbed", "top_eV": -0.73, "images_height_A": [-1.34, -1.3, -1.7, -1.69, -1.71], "images_eV": [-2.71, -1.78, -0.97, -0.73, -0.78], "images_cell_moment_muB": [1.0, 1.0, 1.0, 1.0, 1.0]}, {"minimum_eV": -0.78, "height_A": -1.71, "nearest_neighbours_A": {"S": [2.16, 2.31, 2.55], "Sn": [2.85, 2.97, 3.04]}}, {"hop": "climbed", "top_eV": -0.72, "images_height_A": [-1.71, -1.84, -0.91, -0.72, -0.52, -0.52], "images_eV": [-0.78, -0.72, -0.96, -1.45, -2.19, -2.29], "images_cell_moment_muB": [1.0, 1.0, 1.0, 1.0, 1.0, 1.0]}, {"minimum_eV": -2.29, "height_A": -0.52, "nearest_neighbours_A": {"S": [2.31, 2.37, 2.37, 2.54, 2.58], "Sn": [3.19]}}, {"hop": "climbed", "top_eV": -0.82, "images_height_A": [-0.52, -0.53, -0.97, -1.94, -2.2], "images_eV": [-2.29, -2.29, -1.25, -0.82, -1.0], "images_cell_moment_muB": [1.0, 1.0, 1.0, 1.0, 1.0]}, {"minimum_eV": -1.0, "height_A": -2.2, "nearest_neighbours_A": {"S": [2.29, 2.29, 2.35], "Sn": [2.75]}}], "crosses_this_far_from_the_axis_A": 1.3, "higher_paths_tops_eV": [0.28]}, "structures": {"about": "Cartesian positions in Å, from r²SCAN+rVV10, of the guest and of 24 of the sheet's atoms about its way.", "cell": [[14.62, 0.0, 0.0], [-7.31, 12.662, 0.0], [0.0, 0.0, 17.0]], "empty": ["Sn -1.66 0.96 0.51", "S -1.89 -1.12 -1.50", "S -1.78 3.39 1.67", "S -3.45 1.99 -1.14", "Sn 1.84 -5.31 -0.04", "Sn -0.08 -2.30 -0.35", "S 1.70 -3.05 1.30", "S 0.00 -4.39 -1.63", "Sn 1.95 1.22 -0.35", "S 3.49 0.05 1.30", "S 1.73 -1.00 -1.58", "Sn -0.02 4.22 0.03", "S 1.86 3.09 1.40", "S 0.03 2.20 -1.50", "Sn 3.62 -2.09 -0.10", "S 3.64 -4.22 -1.51", "S 3.81 2.20 -1.63", "Sn -5.43 1.03 0.14", "S -3.83 -0.15 1.67", "S -5.50 -1.03 -1.41", "Sn -1.86 -5.31 -0.01", "Sn -3.67 -2.10 0.03", "S -1.75 -3.16 1.40", "S -3.67 -4.22 -1.45"], "landing_from_above": ["Nb 0.00 -1.34 1.57", "Sn -1.70 0.92 0.15", "S -2.10 -1.07 -1.92", "S -1.82 3.14 1.61", "S -3.57 2.06 -1.30", "Sn 1.84 -5.28 -0.03", "Sn 0.00 -1.98 -1.07", "S 1.75 -2.92 1.41", "S 0.00 -4.37 -1.65", "Sn 1.70 0.92 0.14", "S 3.78 -0.12 1.50", "S 2.10 -1.07 -1.92", "Sn 0.00 4.16 0.13", "S 1.82 3.14 1.61", "S 0.00 2.15 -1.41", "Sn 3.71 -2.05 -0.13", "S 3.67 -4.24 -1.44", "S 3.57 2.06 -1.30", "Sn -5.48 1.07 0.04", "S -3.78 -0.11 1.50", "S -5.55 -1.03 -1.50", "Sn -1.84 -5.28 -0.03", "Sn -3.71 -2.05 -0.13", "S -1.74 -2.91 1.41", "S -3.67 -4.24 -1.44"], "landing_from_below": ["Nb -1.84 1.06 -2.15", "Sn -1.34 0.77 0.53", "S -1.99 -1.22 -1.96", "S -1.73 3.13 1.44", "S -3.85 2.22 -1.72", "Sn 1.82 -5.27 0.05", "Sn -0.01 -2.09 0.02", "S 1.83 -3.17 1.53", "S 0.00 -4.21 -1.42", "Sn 1.81 1.05 0.02", "S 3.66 0.01 1.53", "S 1.91 -1.10 -1.49", "Sn 0.02 4.31 0.01", "S 1.80 3.35 1.48", "S 0.06 2.33 -1.95", "Sn 3.62 -2.09 0.05", "S 3.64 -4.22 -1.41", "S 3.64 2.11 -1.42", "Sn -5.48 1.02 0.00", "S -3.57 -0.06 1.44", "S -5.50 -1.08 -1.45", "Sn -1.84 -5.28 -0.01", "Sn -3.72 -2.18 0.01", "S -2.00 -3.23 1.48", "S -3.70 -4.23 -1.50"], "deepest_minimum": ["Nb 0.00 0.00 -1.38", "Sn -1.95 1.12 0.27", "S -1.97 -1.14 -1.91", "S -1.80 3.25 1.52", "S -3.63 2.10 -1.35", "Sn 1.84 -5.31 0.04", "Sn 0.00 -2.25 0.26", "S 1.91 -3.18 1.52", "S 0.00 -4.20 -1.35", "Sn 1.95 1.13 0.26", "S 3.71 -0.06 1.52", "S 1.97 -1.14 -1.91", "Sn 0.00 4.24 -0.11", "S 1.80 3.25 1.52", "S 0.00 2.28 -1.91", "Sn 3.67 -2.12 -0.11", "S 3.63 -4.28 -1.49", "S 3.63 2.10 -1.35", "Sn -5.52 1.06 0.04", "S -3.71 -0.06 1.53", "S -5.53 -1.00 -1.49", "Sn -1.84 -5.31 0.04", "Sn -3.67 -2.12 -0.11", "S -1.91 -3.18 1.52", "S -3.63 -4.28 -1.49"], "top_of_the_path": ["Nb -0.46 -1.28 1.17", "Sn -1.62 1.12 -0.01", "S -2.08 -1.08 -1.81", "S -1.79 3.20 1.57", "S -3.57 2.07 -1.32", "Sn 1.82 -5.38 -0.11", "Sn 0.10 -2.11 -1.29", "S 1.48 -2.60 1.44", "S 0.01 -4.50 -1.76", "Sn 1.69 0.99 0.19", "S 3.81 -0.03 1.57", "S 2.15 -1.06 -1.99", "Sn 0.02 4.24 0.07", "S 1.81 3.21 1.59", "S 0.03 2.30 -1.52", "Sn 3.61 -1.99 -0.01", "S 3.59 -4.19 -1.36", "S 3.59 2.06 -1.28", "Sn -5.40 1.01 0.11", "S -3.52 -0.23 1.53", "S -5.53 -1.05 -1.42", "Sn -1.87 -5.32 -0.06", "Sn -3.70 -2.16 -0.07", "S -1.91 -3.22 1.43", "S -3.72 -4.27 -1.49"]}, "notes_on_the_results": {"doubts": ["The finer k-mesh moved r²SCAN+rVV10's barrier from 0.22 to 0.29 eV, so it probably depends on the cell's size too."]}, "run_times": ["relaxation with r²SCAN+rVV10 in our DFT code (3 atoms): 7 s on 8 vCPUs (AMD EPYC).", "starting structures, relaxed by the learned potential PET-MAD-S 1.6 (47 atoms): 28 s on 4 vCPUs (AMD EPYC).", "r²SCAN+rVV10 relaxations in our DFT code, with searches for lower electronic states, 35 runs (47 to 48 atoms): 24 to 308 s each on 16 vCPUs (AMD EPYC, AMD EPYC 9755, Intel Xeon, Intel Xeon 6975P-C).", "a search for resting places and paths, by the learned potential PET-MAD-S 1.6 (48 atoms): 1,341 s on 8 vCPUs (AMD EPYC).", "r²SCAN+rVV10 climbing elastic band in our DFT code, with a search for lower electronic states at its top, 8 runs (48 atoms): 347 to 983 s each on 16 vCPUs (AMD EPYC, AMD EPYC 9755, Intel Xeon).", "single points in our DFT code, with searches for lower electronic states, by r²SCAN+rVV10, rev-vdW-DF2, RPBE, 6 runs (1 to 48 atoms): 87 to 318 s each on 16 vCPUs (AMD EPYC, AMD EPYC 9755).", "HSE06+rVV10 single point in our DFT code, started from r²SCAN+rVV10's, with searches for lower electronic states, 4 runs (48 atoms): 16 to 39 s each on one H100.", "single points in our DFT code, with searches for lower electronic states, by r²SCAN+rVV10 (47 atoms): 38 s on 16 vCPUs (AMD EPYC).", "HSE06+rVV10 single point in our DFT code, started from r²SCAN+rVV10's, with searches for lower electronic states, 2 runs (1 to 47 atoms): 16 to 17 s each on one H200.", "r²SCAN+rVV10 relaxation of the solid metal in our DFT code (1 atoms): 13 s on 8 vCPUs (AMD EPYC)."]}